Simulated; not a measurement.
{"formula": "C9H6O8Pb2", "space_group": "P-1", "property": "band gap under pressure", "method": {"name": "r²SCAN+rVV10, from cells of slightly less and more volume with the shape and atoms relaxed, at 0 K", "program": "dft", "known_error": "In our tests of r²SCAN on nine mostly stiff crystals without moments, the gap's dE/d ln V was on average 1.0 eV from the measured one and its dE/dP 7 meV per GPa, though a soft crystal's error per GPa can be many times that."}, "notes": ["The slopes leave out spin–orbit coupling, which can change them.", "The remaining notes are on the crystal's structure and ground state.", "The gap in r²SCAN+rVV10 is typically 20 to 30% too narrow, by our tests."], "values": {"gap_slope_with_pressure_meV_per_GPa": -156, "gap_slope_with_log_volume_eV": 4.06, "least_direct_gap_slope_with_log_volume_eV": 4.06, "hydrostatic_bulk_modulus_GPa": 26.0}, "structure": {"cell": {"a": 7.555, "b": 7.591, "c": 10.618, "alpha": 67.4, "beta": 71.32, "gamma": 86.67}, "sites": [["Pb", "2i", 0.2193, 0.4741, 0.0587], ["Pb", "2i", 0.2623, 0.3565, 0.7261], ["H", "2i", -0.0053, 0.7852, 0.9868], ["H", "2i", 0.0342, 0.9742, 0.7825], ["H", "2i", 0.0785, 0.9089, 0.1292], ["H", "2i", 0.143, 0.6572, 0.4034], ["H", "2i", 0.2314, 0.0736, 0.5635], ["H", "2i", 0.4217, 0.8907, 0.8545], ["C", "2i", 0.037, 0.7369, 0.6423], ["C", "2i", 0.1762, 0.8503, 0.5003], ["C", "2i", 0.2184, 0.7846, 0.389], ["C", "2i", 0.2681, 0.0178, 0.4794], ["C", "2i", 0.3608, 0.8808, 0.2605], ["C", "2i", 0.4121, 0.1131, 0.3518], ["C", "2i", 0.4048, 0.8081, 0.1418], ["C", "2i", 0.4629, 0.0402, 0.2439], ["C", "2i", 0.4897, 0.7081, 0.6669], ["O", "2i", -0.0079, 0.5644, 0.6702], ["O", "2i", 0.0298, 0.1879, 0.2667], ["O", "2i", 0.0442, 0.0366, 0.8461], ["O", "2i", 0.0453, 0.3499, 0.952], ["O", "2i", 0.2742, 0.7919, 0.0967], ["O", "2i", 0.3374, 0.6423, 0.7724], ["O", "2i", 0.4296, 0.2355, 0.9053], ["O", "2i", 0.4425, 0.3703, 0.4207]], "relaxed_in": "r²SCAN+rVV10", "starting_structure": "a measured one from the Crystallography Open Database"}, "ground_state": {"method": "r²SCAN+rVV10", "program": "dft", "energy_above_hull_meV_per_atom": 121, "band_gap_eV": 3.26, "band_gap_with_spin_orbit_eV": 3.23, "magnetic_order": "none"}, "notes_on_the_results": {"notes": ["With 2% less and more volume (steps of 0.02 in ln V), and the shape and atoms relaxed, the pressure changes by +0.56 and −0.48 GPa, which is a bulk modulus of 26.0 GPa. Each 1% of volume changes a by 0.43%, b by 0.25% and c by 0.36%, and the angles too.", "The r²SCAN+rVV10 gap changes by −83 meV when squeezed and by +80 meV when stretched, so dE/d ln V is 4.06 eV and dE/dP is −156.4 meV per GPa.", "The least direct gap changes by −84 meV when squeezed and by +78 meV when stretched, so its dE/d ln V is 4.06 eV and its dE/dP is −156.3 meV per GPa."]}, "run_times": {"this_property": ["r²SCAN+rVV10 relaxation in a fixed cell, 11 runs (50 atoms, 84 k-points): from 33 s (3 steps) to 3.0 min (8 steps) on 16 vCPUs, summing to 15 min.", "r²SCAN+rVV10 single point with band energies, 3 runs (50 atoms): from 26 s (3×3×3 k-mesh, bands at 55 k-points) to 40 s (18 k-points, bands at 82 k-points) on 16 vCPUs, summing to 95 s.", "Together these used 4.4 vCPU-hours."]}}